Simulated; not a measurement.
{"formula": "La2Sc2CSb2", "space_group": "I4/mmm", "property": "electric field gradients and quadrupole couplings", "method": {"name": "r²SCAN", "program": "dft", "known_error": "In our tests on 74 crystals, none a known magnet or with a U, 83 quadrupole couplings lay typically 10% from the measured ones, but small ones can be far off, and in four salts with nearly degenerate d orbitals Fe's Mössbauer splittings were mostly 1.6 to 3 times too large."}, "notes": ["The gradients are for atoms at rest. Vzz is the tensor's principal value of largest size. A coupling is the size of eQVzz/h, for the isotope's tabulated quadrupole moment Q (Stone, IAEA, INDC(NDS)-0833, 2021).", "Spin–orbit coupling is left out, which can move the gradients at and beside Sb. In our tests it moved some heavy elements' by next to nothing, and Bi's in Bi₂Se₃ by over half.", "The gradients are those of the magnetic state, whose order, uneven filling of the orbitals or slight distortion can give a site a gradient or an asymmetry that the structure's symmetry forbids. Where it makes a site's atoms differ, the largest is given. An NQR line leaves out the hyperfine field of that order, which would split it."], "caution": "Some of these results are doubtful; see the notes after them.", "values": {"sites": {"La": {"Vzz_1e21_V_per_m2": -8.0, "asymmetry": 0.0, "isotope": "139La", "quadrupole_coupling_size_MHz": 39.9, "highest_NQR_line_MHz": 8.54}, "Sc": {"Vzz_1e21_V_per_m2": -10.3, "asymmetry": 0.1, "isotope": "45Sc", "quadrupole_coupling_size_MHz": 54.7, "highest_NQR_line_MHz": 11.7}, "C": {"Vzz_1e21_V_per_m2": 0.68, "asymmetry": 0.0}, "Sb": {"Vzz_1e21_V_per_m2": 2.9, "asymmetry": 0.0, "Vzz_axis": "along c (towards a neighbouring La)", "isotope": "121Sb", "quadrupole_coupling_size_MHz": 38.1, "highest_NQR_line_MHz": 11.4}}}, "structure": {"cell": {"a": 4.594, "c": 16.526}, "sites": [["La", "4e", 0, 0, 0.1628], ["Sc", "4c", 0, 0.5, 0], ["C", "2a", 0, 0, 0], ["Sb", "4e", 0, 0, 0.3718]], "relaxed_in": "r²SCAN", "starting_structure": "a calculated one from the Alexandria database"}, "ground_state": {"method": "r²SCAN", "program": "dft", "energy_above_hull_meV_per_atom": 0, "magnetic_order": "ferromagnetic", "kind_of_order_is_decided_in_this_method": false}, "notes_on_the_results": {"notes": ["By Löwdin's projections, Sb's p orbital along the axis of Vzz holds 1.34 electrons, and the two across it 1.30 each on average. These counts move charge from anions to cations, so they compare only between sites with like neighbours, and to about 0.03 electron. In our tests an imbalance of under 0.2 electron followed the gradient poorly.", "At La, Sc and C, a coarser mesh of k-points may change the gradient by up to a quarter, or by 0.04 × 10²¹ V/m² where it is small.", "The remaining notes are on the crystal's structure and ground state.", "The magnetic order is undecided, since a rougher run with opposed spins, which are slight within the atomic spheres, ended near or below parallel spins and wasn't followed up. DFT often gives a metal weak moments that the real one lacks, so this one's may not be real."]}, "run_times": {"this_property": ["r²SCAN single point with electric field gradients, 2 runs (7 atoms, spin-polarised): 40 s (1,125 k-points) and 57 s (2,352 k-points) on 16 vCPUs (AMD EPYC).", "r²SCAN single point (7 atoms, 512 k-points, spin-polarised): 90 s on 4 vCPUs (AMD EPYC).", "Together these used 32 vCPU-minutes."]}}